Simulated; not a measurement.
{"formula": "PbO", "space_group": "Fmm2", "property": "effective masses", "method": {"name": "r²SCAN+rVV10 without spin–orbit coupling or phonons, as the bare bands' conductivity masses, averaged over each edge's carriers at 300 K", "program": "The DFT code and BoltzTraP2 26.3.1", "known_error": "In our tests against HSE06 with spin–orbit coupling, r²SCAN's mean masses were 8% off for the electrons of 12 semiconductors and 13% off for the holes of nine, which were mostly too light."}, "notes": ["The layers lie in the ac plane.", "A carrier's mass is the harmonic mean over directions.", "The distance to the next band is the least at one k-point, among the states within 0.1 eV of the edge.", "Spin–orbit coupling on its heavy atoms can change the masses markedly.", "Coordinates of k are in the reciprocal axes of the conventional cell.", "The remaining notes are on the crystal's structure and ground state.", "The gap in r²SCAN+rVV10 is typically 20 to 30% too narrow, by our tests.", "With spin–orbit coupling a gap in r²SCAN+rVV10 is usually too narrow, so it needn't be nearer the real one than the gap without."], "caution": "The crystal's structure or ground state is in some doubt; see the notes after the results.", "structure": {"cell": {"a": 4.869, "b": 13.786, "c": 5.052}, "sites": [["Pb", "8c", 0, 0.1493, 0], ["O", "8c", 0, 0.1909, 0.447]], "relaxed_in": "r²SCAN+rVV10", "starting_structure": "a calculated one from the Open Quantum Materials Database"}, "values": {"electron_mass_mₑ": 0.48, "electron_masses_by_direction_mₑ": {"along a": 0.37, "along c": 0.38, "along b": 1.1}, "electron_mass_within_layers_mₑ": 0.37, "electron_density_of_states_mass_mₑ": 1.3, "effective_density_of_conduction_states_at_300_K_per_cm3": 3.9e+19, "conduction_bottom_at": "near k = (0.44, 0, 0.44)", "distance_to_the_next_conduction_band_eV": 0.91, "hole_mass_mₑ": 1.0, "hole_masses_by_direction_mₑ": {"along b": 0.5, "along a": 2.1, "along c": 2.8}, "hole_mass_within_layers_mₑ": 2.4, "hole_density_of_states_mass_mₑ": 1.6, "effective_density_of_valence_states_at_300_K_per_cm3": 5.3e+19, "valence_top_at": "Γ", "distance_to_the_next_valence_band_eV": 1.01}, "ground_state": {"method": "r²SCAN+rVV10", "program": "dft", "energy_above_hull_meV_per_atom": 69, "magnetic_order": "none"}, "notes_on_the_results": {"notes": ["The remaining notes are on the crystal's structure and ground state.", "The crystal lies 69 meV per atom above another structure of this formula, a measured one (COD 9012701) in space group P4/nmm."]}, "run_times": {"this_property": ["r²SCAN+rVV10 single point with band energies, 5 runs (4 atoms, 100 k-points): from 5 s (bands at 247 k-points) to 14 s (bands at 320 k-points) on 4 vCPUs (AMD EPYC), summing to 42 s.", "BoltzTraP2, band interpolation and Boltzmann transport (4 atoms, 2 bands, 607 irreducible k-points): 6 s on 4 vCPUs (AMD EPYC).", "Together these used 3.2 vCPU-minutes."]}}